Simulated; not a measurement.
{"formula": "C8H6Cl2HgN4", "space_group": "P2/c", "property": "band gap under pressure", "method": {"name": "r²SCAN+rVV10, from cells of slightly less and more volume with the shape and atoms relaxed, at 0 K", "program": "dft", "known_error": "In our tests of r²SCAN on nine mostly stiff crystals without moments, the gap's dE/d ln V was on average 1.0 eV from the measured one and its dE/dP 7 meV per GPa, though a soft crystal's error per GPa can be many times that."}, "notes": ["Its molecules, chains or layers are only weakly bound to one another, so the modulus, and any slope per GPa, is rough.", "The slopes leave out spin–orbit coupling, which can change them.", "The remaining notes are on the crystal's structure and ground state.", "The gap in r²SCAN+rVV10 is typically 20 to 30% too narrow, by our tests."], "caution": "Some of these results are doubtful; see the notes after them.", "values": {"gap_slope_with_pressure_meV_per_GPa": -26.3, "gap_slope_with_log_volume_eV": 0.5, "least_direct_gap_slope_with_log_volume_eV": 0.34, "hydrostatic_bulk_modulus_GPa": 19.1}, "structure": {"cell": {"a": 10.122, "b": 3.717, "c": 12.96, "beta": 90.19}, "sites": [["Hg", "2e", 0, 0.1091, 0.25], ["C", "4g", 0.241, 0.1007, 0.5801], ["C", "4g", 0.3197, 0.0244, 0.242], ["C", "4g", 0.4446, 0.0948, 0.7136], ["C", "4g", 0.4577, 0.2165, 0.6121], ["N", "4g", 0.2193, 0.0212, 0.1753], ["N", "4g", 0.357, 0.2194, 0.5455], ["H", "4g", 0.1576, 0.1058, 0.5275], ["H", "4g", 0.2993, 0.1266, 0.319], ["H", "4g", 0.4484, 0.3206, 0.9158], ["Cl", "4g", 0.0911, 0.4077, 0.8785]], "relaxed_in": "r²SCAN+rVV10", "starting_structure": "a measured one from the Crystallography Open Database"}, "ground_state": {"method": "r²SCAN+rVV10", "program": "dft", "energy_above_hull_meV_per_atom": 270, "band_gap_eV": 2.75, "band_gap_with_spin_orbit_eV": 2.71, "magnetic_order": "none"}, "notes_on_the_results": {"notes": ["With 2% less and more volume (steps of 0.02 in ln V), and the shape and atoms relaxed, the pressure changes by +0.41 and −0.35 GPa, which is a bulk modulus of 19.1 GPa. Each 1% of volume changes a by 0.19%, b by 0.39% and c by 0.42%, and the angles too.", "The r²SCAN+rVV10 gap changes by −9 meV when squeezed and by +11 meV when stretched, so dE/d ln V is 0.50 eV and dE/dP is −26.3 meV per GPa.", "The least direct gap changes by −6 meV when squeezed and by +8 meV when stretched, so its dE/d ln V is 0.34 eV and its dE/dP is −17.9 meV per GPa.", "A slope of under 1 eV in the volume is within the method's error, so even its sign is unsure.", "The remaining notes are on the crystal's structure and ground state.", "The crystal's relaxation began in space group P-1 with 42 atoms in the primitive cell, and ended within 0.03 Å of the higher symmetry of space group P2/c."]}, "run_times": {"this_property": ["r²SCAN+rVV10 relaxation in a fixed cell, 9 runs (42 atoms, 80 k-points): from 19 s (1 step) to 70 s (8 steps) on 16 vCPUs (AMD EPYC), summing to 7.5 min.", "r²SCAN+rVV10 single point with band energies, 3 runs (42 atoms, 20 k-points, bands at 48 k-points): 14 to 16 s each on 16 vCPUs (AMD EPYC), summing to 45 s.", "Together these used 2.2 vCPU-hours."]}}